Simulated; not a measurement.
{"formula": "ZrTiN", "space_group": "Pmmn", "property": "Raman spectrum", "method": {"name": "harmonic modes at Γ, from force constants by perturbation theory in r²SCAN", "program": "The DFT code, with our own scripts for the modes and their symmetries", "known_error": "In our tests on 8 metals, half of 23 measured Raman lines were met within 2.1%, but three were 13 to 15% off."}, "notes": ["Only a few kinds of bond are examined in naming a mode's motion, so it may also stretch others.", "The lines' areas aren't calculated.", "The k-points can move a metal's low modes far: in our tests a denser mesh raised one by half in one metal, and made a large imaginary one real in another."], "caution": "Some of these results are doubtful; see the notes after them.", "values": {"lines_allowed_by_symmetry": 9, "strongest_line_cm-1": null, "strongest_line_percent_of_area": null, "strongest_line_efficiency_1e-9_per_cm_per_sr": null, "total_efficiency_1e-9_per_cm_per_sr": null, "lines": [{"frequency_cm-1": 138, "symmetry": "B3g", "kinetic_energy_and_motion": "Zr 100%"}, {"frequency_cm-1": 160, "symmetry": "B2g", "kinetic_energy_and_motion": "Zr 93%"}, {"frequency_cm-1": 199, "symmetry": "Ag", "kinetic_energy_and_motion": "Zr 99%"}, {"frequency_cm-1": 268, "symmetry": "Ag", "kinetic_energy_and_motion": "Ti 96%"}, {"frequency_cm-1": 273, "symmetry": "B2g", "kinetic_energy_and_motion": "Ti 94%"}, {"frequency_cm-1": 307, "symmetry": "B3g", "kinetic_energy_and_motion": "Ti 82%, N 18%"}, {"frequency_cm-1": 477, "symmetry": "Ag", "kinetic_energy_and_motion": "N 97%; stretches Ti–N"}, {"frequency_cm-1": 546, "symmetry": "B2g", "kinetic_energy_and_motion": "N 98%; stretches Ti–N"}, {"frequency_cm-1": 584, "symmetry": "B3g", "kinetic_energy_and_motion": "N 81%, Ti 18%; stretches Ti–N"}], "optical_modes_by_where_symmetry_allows_them": {"Raman": "3Ag + 3B2g + 3B3g", "infrared": "2B1u + 2B2u + 2B3u"}}, "structure": {"origin_choice": 2, "cell": {"a": 3.187, "b": 4.108, "c": 6.624}, "sites": [["Zr", "2a", 0.25, 0.25, 0.1428], ["Ti", "2a", 0.25, 0.25, 0.5945], ["N", "2b", 0.25, 0.75, 0.6163]], "relaxed_in": "r²SCAN", "starting_structure": "a calculated one from the Alexandria database"}, "ground_state": {"method": "r²SCAN", "program": "dft", "energy_above_hull_meV_per_atom": 73, "magnetic_order": "none"}, "notes_on_the_results": {"notes": ["In r²SCAN the crystal has no gap, so any laser would be in resonance.", "A separate calculation of its harmonic spectrum, by frozen waves, found no imaginary mode at its own wavevectors."]}, "run_times": {"this_property": ["r²SCAN DFPT Γ-point phonons with their ground state (6 atoms, 990 k-points): 4.8 min on 16 vCPUs (Intel Xeon)."]}}